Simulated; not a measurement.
{"formula": "CsHgF3", "space_group": "Pm-3m", "property": "lattice thermal conductivity", "of": {"temperature_K": 300}, "method": {"name": "the phonons' Boltzmann equation with three-phonon, four-phonon and isotope scattering, and wave-like tunnelling between branches, on forces from r²SCAN", "program": "The DFT code, phono3py 4.13 and FourPhonon 1.3, with our own scripts for the force constants", "known_error": "In our tests near 300 K, some in PBEsol, crystals that were too anharmonic for this method or had imaginary modes came out at 0.3 to 4 times the measured value."}, "notes": ["Wavevectors q are in the reciprocal axes of the conventional cell.", "The values leave out spin–orbit coupling.", "The remaining notes are on the crystal's structure and ground state.", "The gap of a halide in r²SCAN is typically 25 to 35% too narrow, by our tests.", "With spin–orbit coupling a gap in r²SCAN is usually too narrow, so it needn't be nearer the real one than the gap without."], "caution": "Some of these results are doubtful; see the notes after them.", "structure": {"cell": {"a": 4.586}, "sites": [["Cs", "1a", 0, 0, 0], ["Hg", "1b", 0.5, 0.5, 0.5], ["F", "3c", 0, 0.5, 0.5]], "relaxed_in": "r²SCAN", "starting_structure": "a measured one from the Crystallography Open Database"}, "values": {"conductivity_W_per_m_K": null}, "ground_state": {"method": "r²SCAN", "program": "dft", "energy_above_hull_meV_per_atom": 0, "magnetic_order": "none"}, "notes_on_the_results": {"notes": ["The conductivity isn't settled, since in displacements as large as thermal motion's at 300 K the cubic forces are 30.4% of the harmonic ones, and we trust force constants of the lattice at rest only up to 30%. The fitted force constants give no imaginary phonon.", "Its phonons' widths are on average 25.9% of their frequencies, counting none as over 100%, where we trust this perturbation theory only up to 8%. Without four-phonon scattering, whose calculated rates are unsure once they are so high, the mean width would be 11.9%. The solution itself came to 0.90 W/(m K), as a mean over directions. That and the figures below may be far off, and count as no values. In our tests, crystals that were too anharmonic mostly came out at 0.4 to 0.9 times their measured conductivities, but CuI at 4 times. The force constants were fitted to the forces in 74 randomly displaced supercells, with Born charges found by perturbation theory with r²SCAN.", "The heat capacity is 2.03 MJ/(m³ K). In displacements as large as classical thermal motion's, the cubic forces are 30% of the harmonic ones. The strongest bonds set that figure, which says little of a loosely held atom. Over all the modes, most of which carry little heat, the phonons' widths are on average 25.9% of their frequencies, and would be 11.9% without four-phonon scattering. Four-phonon collisions make 26% of the scattering of those that carry the heat.", "Half of the heat is carried by phonons below 76 cm⁻¹, and nine tenths below 290, in a spectrum that reaches 442. Half is carried by free paths of over 0.76 nm, in modes that hold 11% of the heat capacity. Half is carried by phonons that are faster than 2.2 km/s, and half by those that live longer than 0.39 ps. These medians follow whichever modes still carry the heat, so more scattering can raise them.", "By frequency, in steps of 50 cm⁻¹ from zero, the shares of the heat are 39, 17, 7, 8, 11, 11 and 6%, with 2% above 350. By branch, counted from the lowest at each wavevector, the first 6 carry 15, 14, 14, 3, 4 and 3%, and the other 9 together 48%.", "These are the 8 modes with the largest shares of the heat on this mesh of 2,197 wavevectors, each with its number of equivalent wavevectors, its frequency, speed and lifetime, and their joint share: branch 3 at q = (1/13, 0, 0), ×6, 21 cm⁻¹, 3.6 km/s, 7.3 ps, 3.4%; branch 3 at q = (1/13, 1/13, 0), ×12, 27 cm⁻¹, 3.3 km/s, 4.7 ps, 3.1%; branch 2 at q = (1/13, 1/13, 0), ×12, 16 cm⁻¹, 1.9 km/s, 8.2 ps, 1.9%; branch 2 at q = (2/13, 1/13, 0), ×24, 22 cm⁻¹, 1.9 km/s, 4.5 ps, 1.5%; branch 3 at q = (2/13, 1/13, 0), ×24, 42 cm⁻¹, 2.8 km/s, 2.0 ps, 1.5%; branch 2 at q = (1/13, 0, 0), ×6, 8 cm⁻¹, 1.5 km/s, 19 ps, 1.4%; branch 1 at q = (1/13, 0, 0), ×6, 8 cm⁻¹, 1.5 km/s, 19 ps, 1.4%; branch 1 at q = (1/13, 1/13, 0), ×12, 12 cm⁻¹, 1.4 km/s, 10 ps, 1.3%. The modes nearest Γ also stand for the longer waves that the mesh misses, so their shares, and those of the lowest frequencies, depend on the mesh. The four-phonon rates are sampled at random, so the lifetime and share of a mode that is scattered mostly that way can be far off.", "It would be 42% higher without four-phonon scattering, the same with one isotope of each element, and 1% higher by relaxation times. Tunnelling between modes gives 32% of it, or 0.29 W/(m K), which is left out of the shares of the heat above. Our own correction for the longest sound waves, which phono3py's mesh samples poorly, gives 4% of the conductivity. In grains of 100 nm, whose walls scatter every phonon, it is 0.87 W/(m K), or 97% as much. Of the heat in those grains, tunnelling aside, half is carried below 85 cm⁻¹ and nine tenths below 293, and the lowest three branches carry 40%. Tunnelling isn't calculated again for the mean values without four-phonon scattering, with one isotope of each element and in grains, but is held at 0.29 W/(m K).", "By the fitted force constants, the lowest optical mode at Γ is 64 cm⁻¹, with 64% of its kinetic energy on Cs and 33% on Hg; and the lowest mode of the waves that double the cell, at X, is 44 cm⁻¹, moving the atoms mostly across the wavevector, with 87% of its kinetic energy on Hg and 13% on F.", "At 300 K its phonons are strongly damped. Heat then also shifts their frequencies, which is left out, and can change the value by a third or more.", "A separate calculation of its harmonic spectrum, by frozen waves, found no imaginary mode at its own wavevectors."]}, "run_times": {"this_property": ["Drawing of randomly displaced supercells: 1 s on 4 vCPUs (AMD EPYC).", "r²SCAN single point, 70 runs: from 7 s (20 atoms, 2×2×2 k-mesh) to 38 s (30 atoms, 16 k-points) on 4 vCPUs (AMD EPYC), summing to 25 min.", "r²SCAN single point, 8 runs (30 atoms): from 9 s to 16 s (both of those: 24 k-points) on 16 vCPUs (AMD EPYC), summing to 1.7 min.", "r²SCAN DFPT permittivity and Born charges with their ground state (5 atoms, 5×5×5 k-mesh, further k-points of its own for the field's response): 15 s on 4 vCPUs (AMD EPYC).", "phono3py and FourPhonon, phonon Boltzmann transport with three-phonon scattering and randomly sampled four-phonon processes, after a fit of force constants to given forces (5 atoms, 2,197 three-phonon q-points): 71 s on 16 vCPUs (Intel Xeon).", "Together these used 2.5 vCPU-hours."]}}